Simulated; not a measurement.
{"formula": "Co2TiGa", "space_group": "Fm-3m", "property": "relaxed structure and ground state", "method": {"name": "rev-vdW-DF2", "program": "VASP 6.6.1", "in_general": "The crystal is relaxed with density functional theory in VASP, a plane-wave PAW code, using rev-vdW-DF2, a nonlocal van der Waals functional, with spin. DFT starts from a learned potential's guess (PET-MAD or PET-OMat) where that lies near the starting structure, and from the starting structure too where the guess goes far. A few collinear magnetic orders are tried wherever a moment survives, and the relaxation keeps the starting symmetry unless such an order lowers it. All this is at 0 K, for perfectly ordered crystals, without zero-point energy, spin–orbit coupling or a Hubbard U. VASP gives the energies, forces and stresses, and our own optimiser moves the atoms and the cell, with the stress corrected for the finite cutoff.", "caveats": ["This functional's exchange is a GGA's, which makes a magnetic insulator's gap far too narrow, or closes it. In our test rev-vdW-DF2 gave NiCl₂ 1.0 eV, where HSE06 gave 4.2."]}, "notes": ["This functional's exchange is a GGA's, which makes a magnetic insulator's gap far too narrow, or closes it. In our test rev-vdW-DF2 gave NiCl₂ 1.0 eV, where HSE06 gave 4.2."], "values": {"volume_Å3_per_atom": 12.16, "density_g_per_cm3": 8.04, "formation_energy_eV_per_atom": -0.53, "band_gap_eV": 0.0, "magnetic_order": "ferromagnetic", "net_spin_moment_μB_per_formula_unit": 1.0, "largest_atomic_spin_moment_μB": 0.59}, "structure": {"cell": {"a": 5.795}, "sites": [["Co", "8c", 0.25, 0.25, 0.25], ["Ti", "4a", 0, 0, 0], ["Ga", "4b", 0.5, 0.5, 0.5]], "relaxed_in": "rev-vdW-DF2", "starting_structure": "a measured one from the Crystallography Open Database", "before_relaxation": {"space_group": "Fm-3m", "cell": {"a": 5.848}, "sites": [["Co", "8c", 0.25, 0.25, 0.25], ["Ti", "4a", 0, 0, 0], ["Ga", "4b", 0.5, 0.5, 0.5]]}}, "measured": ["Measured at an unlisted temperature: a = 5.848 Å (Ooiwa, Journal of the Physical Society of Japan 54, 1581, 1985; COD 1525031). The relaxed volume is 2.7% smaller."], "notes_on_the_results": {"notes": ["Relaxed Co₂TiGa: space group Fm-3m, 4 atoms in the primitive cell, 12.16 Å³ per atom, 8.04 g/cm³", "Neighbours: Co has 4 Ti at 2.51 Å, 4 Ga at 2.51 Å and 6 Co at 2.90 Å. Ti has 8 Co at 2.51 Å and 6 Ga at 2.90 Å. Ga has 8 Co at 2.51 Å and 6 Ti at 2.90 Å.", "Formation energy: −0.530 eV per atom, from ferromagnetic hcp Co (space group P6_3/mmc), ω-Ti (space group P6/mmm; rev-vdW-DF2 puts this form 11 meV per atom lower than hcp Ti) and α-Ga (space group Cmce).", "Magnetism: ferromagnetic, with a net moment of 1.00 μB per formula unit (μ₀M = 0.239 T). The moments within atomic spheres, whose radii are about 0.4 of each atom's shortest bond and so grow with it, are Co 0.59, Ti −0.10 μB.", "This is the lowest state found from eight collinear starts. On the structure relaxed from parallel spins, rougher runs with fewer k-points give the states these energies in meV per Co, by the share of Co–Co pairs that are opposed: parallel, 0; 1/3 at 2.90 Å, +9.8; 1/6 at 2.90 Å, +11.7; 2/3 at 2.90 Å (0.3 μB on Co), +25. With each relaxed and with the full k-points, the best other state lies 7.5 meV per Co higher. The list leaves out the state without moments, which lies at +28.", "Band gap (rev-vdW-DF2): none, so it is a metal. The density of states at the Fermi level, averaged over about 0.1 eV, is 0.39 per eV per atom. Its spin polarisation is 90%, in favour of the majority spin."]}, "run_times": {"this_calculation": ["VASP, rev-vdW-DF2 single point, 9 runs: from 24 s (4 atoms, 8×8×8 k-mesh, spin-polarised, light settings) to 5.6 min (8 atoms, 1,372 k-points, spin-polarised) on 16 vCPUs, summing to 25 min.", "VASP, rev-vdW-DF2 single point, 2 runs (16 atoms, spin-polarised): 3.9 min (128 k-points, light settings) and 24 min (256 k-points) on 32 vCPUs (AMD EPYC).", "The learned potential PET-OMat, finite-difference Hessian to precondition DFT's relaxation, 9 runs: from 7 s (16 atoms) to 12 s (4 atoms) on 4 vCPUs (AMD EPYC), summing to 91 s.", "VASP, rev-vdW-DF2 relaxation, 6 runs: from 55 s (4 atoms, 432 k-points, 3 steps) to 20 min (8 atoms, 1,372 k-points, spin-polarised, 5 steps) on 16 vCPUs, summing to 37 min.", "VASP, rev-vdW-DF2 relaxation, 5 runs (16 atoms): from 8.4 min (128 k-points, 6 steps) to 66 min (256 k-points, spin-polarised, 4 steps) on 32 vCPUs (AMD EPYC), summing to 2.9 h.", "VASP, rev-vdW-DF2 single point with band energies (4 atoms, 14×14×14 k-mesh, bands at 96 k-points, spin-polarised): 92 s on 16 vCPUs (AMD EPYC).", "Together these used 126 vCPU-hours."]}}